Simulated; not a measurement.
{"formula": "C6H10N4O4", "space_group": "P-1", "property": "electric field gradients and quadrupole couplings", "method": {"name": "r²SCAN+rVV10", "program": "dft", "known_error": "In our tests on 74 crystals, 83 quadrupole couplings of various elements lay typically 10% from the measured ones, and within 25% four times in five, though small ones can be far off."}, "notes": ["The gradients are for atoms at rest. Vzz is the tensor's principal value of largest size. A coupling is the size of eQVzz/h, for the isotope's tabulated quadrupole moment Q (Stone, IAEA, INDC(NDS)-0833, 2021). A site's number counts its element's sites in the structure's order.", "Our tests had no ²H, and no ¹⁴N in a molecule. Where water or a CH₃, NH₃ or NH₄ group turns, a measured coupling is an average, and can be far smaller."], "caution": "Some of these results are doubtful; see the notes after them.", "values": {"sites": {"C1": {"Vzz_1e21_V_per_m2": 5.76, "asymmetry": 0.08}, "C2": {"Vzz_1e21_V_per_m2": 4.17, "asymmetry": 0.15}, "C3": {"Vzz_1e21_V_per_m2": -2.03, "asymmetry": 0.9}, "C4": {"Vzz_1e21_V_per_m2": 3.03, "asymmetry": 0.89}, "C5": {"Vzz_1e21_V_per_m2": 3.27, "asymmetry": 0.32}, "C6": {"Vzz_1e21_V_per_m2": 0.65, "asymmetry": 0.19}, "H1": {"Vzz_1e21_V_per_m2": 2.71, "asymmetry": 0.08, "isotope": "2H", "quadrupole_coupling_size_MHz": 0.187, "highest_NQR_line_MHz": 0.144}, "H2": {"Vzz_1e21_V_per_m2": 2.75, "asymmetry": 0.1, "isotope": "2H", "quadrupole_coupling_size_MHz": 0.19, "highest_NQR_line_MHz": 0.148}, "H3": {"Vzz_1e21_V_per_m2": 2.82, "asymmetry": 0.1, "isotope": "2H", "quadrupole_coupling_size_MHz": 0.195, "highest_NQR_line_MHz": 0.151}, "H4": {"Vzz_1e21_V_per_m2": 2.74, "asymmetry": 0.08, "isotope": "2H", "quadrupole_coupling_size_MHz": 0.19, "highest_NQR_line_MHz": 0.146}, "H5": {"Vzz_1e21_V_per_m2": 2.77, "asymmetry": 0.08, "isotope": "2H", "quadrupole_coupling_size_MHz": 0.192, "highest_NQR_line_MHz": 0.148}, "H6": {"Vzz_1e21_V_per_m2": 2.75, "asymmetry": 0.1, "isotope": "2H", "quadrupole_coupling_size_MHz": 0.19, "highest_NQR_line_MHz": 0.147}, "H7": {"Vzz_1e21_V_per_m2": 3.14, "asymmetry": 0.12, "isotope": "2H", "quadrupole_coupling_size_MHz": 0.217, "highest_NQR_line_MHz": 0.169}, "H8": {"Vzz_1e21_V_per_m2": 3.37, "asymmetry": 0.09, "isotope": "2H", "quadrupole_coupling_size_MHz": 0.233, "highest_NQR_line_MHz": 0.18}, "H9": {"Vzz_1e21_V_per_m2": 3.54, "asymmetry": 0.12, "isotope": "2H", "quadrupole_coupling_size_MHz": 0.245, "highest_NQR_line_MHz": 0.191}, "H10": {"Vzz_1e21_V_per_m2": 3.75, "asymmetry": 0.12, "isotope": "2H", "quadrupole_coupling_size_MHz": 0.259, "highest_NQR_line_MHz": 0.202}, "O1": {"Vzz_1e21_V_per_m2": 16.2, "asymmetry": 0.42, "isotope": "17O", "quadrupole_coupling_size_MHz": 10.0, "highest_NQR_line_MHz": 2.91}, "O2": {"Vzz_1e21_V_per_m2": -14.9, "asymmetry": 0.32, "isotope": "17O", "quadrupole_coupling_size_MHz": 9.2, "highest_NQR_line_MHz": 2.71}, "O3": {"Vzz_1e21_V_per_m2": -22.7, "asymmetry": 0.53, "isotope": "17O", "quadrupole_coupling_size_MHz": 14.1, "highest_NQR_line_MHz": 4.02}, "O4": {"Vzz_1e21_V_per_m2": -13.6, "asymmetry": 0.85, "isotope": "17O", "quadrupole_coupling_size_MHz": 8.41, "highest_NQR_line_MHz": 2.28}, "N1": {"Vzz_1e21_V_per_m2": -7.2, "asymmetry": 0.14, "Vzz_axis": "at 89° to its shortest bond (to C)", "isotope": "14N", "quadrupole_coupling_size_MHz": 3.56, "highest_NQR_line_MHz": 2.79}, "N2": {"Vzz_1e21_V_per_m2": -6.59, "asymmetry": 0.79, "Vzz_axis": "at 59° to its shortest bond (to C)", "isotope": "14N", "quadrupole_coupling_size_MHz": 3.26, "highest_NQR_line_MHz": 3.08}, "N3": {"Vzz_1e21_V_per_m2": -4.06, "asymmetry": 0.73, "Vzz_axis": "at 89° to the line to its nearest atom, an H", "isotope": "14N", "quadrupole_coupling_size_MHz": 2.01, "highest_NQR_line_MHz": 1.87}, "N4": {"Vzz_1e21_V_per_m2": -12.6, "asymmetry": 0.28, "Vzz_axis": "at 69° to its shortest bond (to O)", "isotope": "14N", "quadrupole_coupling_size_MHz": 6.21, "highest_NQR_line_MHz": 5.09}}}, "structure": {"cell": {"a": 7.06, "b": 7.341, "c": 8.51, "alpha": 88.39, "beta": 85.49, "gamma": 68.49}, "sites": [["C", "2i", 0.1495, 0.1106, 0.1085], ["C", "2i", 0.1569, 0.574, 0.2419], ["C", "2i", 0.185, 0.8836, 0.3153], ["C", "2i", 0.248, 0.6276, 0.5072], ["C", "2i", 0.2735, 0.9509, 0.5523], ["C", "2i", 0.2928, 0.7596, 0.6097], ["H", "2i", -0.0038, 0.6298, 0.2177], ["H", "2i", 0.0408, 0.2363, 0.1731], ["H", "2i", 0.1146, 0.1135, 0.9867], ["H", "2i", 0.1976, 0.4292, 0.294], ["H", "2i", 0.2508, 0.5691, 0.1332], ["H", "2i", 0.3048, 0.1037, 0.1172], ["H", "2i", 0.2929, 0.2129, 0.5957], ["H", "2i", 0.3544, 0.0407, 0.7498], ["H", "2i", 0.3823, 0.423, 0.823], ["H", "2i", 0.4774, 0.2916, 0.9657], ["O", "2i", 0.1313, 0.9317, 0.1715], ["O", "2i", 0.2563, 0.4629, 0.5448], ["O", "2i", 0.3937, 0.7905, 0.8476], ["O", "2i", 0.405, 0.2954, 0.8722], ["N", "2i", 0.1949, 0.6997, 0.3564], ["N", "2i", 0.2181, 0.0082, 0.4054], ["N", "2i", 0.3066, 0.0789, 0.6404], ["N", "2i", 0.3527, 0.6844, 0.7512]], "relaxed_in": "r²SCAN+rVV10", "starting_structure": "a measured one from the Crystallography Open Database"}, "ground_state": {"method": "r²SCAN+rVV10", "program": "dft", "energy_above_hull_meV_per_atom": 257, "magnetic_order": "none"}, "notes_on_the_results": {"notes": ["By Löwdin's projections, N1's p orbital along the axis of Vzz holds 1.53 electrons, and the two across it 1.19 each on average; N2's p orbital along the axis of Vzz holds 1.58 electrons, and the two across it 1.22 each on average; N4's p orbital along the axis of Vzz holds 1.53 electrons, and the two across it 0.99 each on average. These counts move charge from anions to cations, so they compare only between sites with like neighbours, and to about 0.03 electron. In our tests such counts followed large changes of a gradient, but not always those of about 10%.", "Where the asymmetry is near 1, Vzz's sign and axis say little.", "The remaining notes are on the crystal's structure and ground state.", "Its volume ends 9% smaller than in the measured structure from which it began. The calculation leaves out thermal and zero-point expansion.", "Another structure of this formula, a measured one (COD 4504947) in space group P-1 too, made of separate C₃H₃O₃N₃ and C₃H₇ON groups, lies 148 meV per atom below the crystal.", "In our tests on crystals of molecules, so narrow a gap in r²SCAN+rVV10 was typically 25 to 40% narrower than HSE06's, which may itself be too narrow."]}, "run_times": {"this_property": ["r²SCAN+rVV10 single point with electric field gradients (48 atoms, 120 k-points): 18 s on 16 vCPUs (Intel Xeon).", "r²SCAN+rVV10 single point (48 atoms, 120 k-points): 33 s on 16 vCPUs (Intel Xeon).", "Together these used 14 vCPU-minutes."]}}